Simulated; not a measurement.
{"formula": "LiNdBe2H8", "space_group": "P-3", "property": "refractive index and optical absorption", "method": {"name": "r²SCAN by independent particles, moved to HSE06's gap, without excitons, local fields, phonons or spin–orbit coupling", "program": "our DFT code", "known_error": "We have no test with 4f electrons held in the core, and in our tests on 54 other crystals with direct gaps over 1.2 eV, it missed the refractive index measured below the gap by 3% on average."}, "notes": ["The 4f electrons of Nd are held in the core, so every transition from or to them is missing, and the real crystal can absorb light below these onsets.", "The onsets share the error of HSE06's gap. In our tests on six semiconductors with 4f electrons in the core, HSE06's gap was narrower than the measured one, mostly an edge of absorption, by 0.35 eV on average and by up to 0.6.", "The remaining notes are on the crystal's structure and ground state.", "Nd is calculated as trivalent, with its 4f electrons held in the core, so their moment and levels are left out. Its PAW file is pslibrary's, regenerated with an added f projector that was set by agreement with VASP.", "The gap in r²SCAN is usually too narrow, but the 4f levels that are left out, above all Pr's and Tb's, can really lie inside a wide gap, and make the real one narrower still."], "structure": {"cell": {"a": 4.456, "c": 6.576}, "sites": [["Li", "1a", 0, 0, 0], ["Nd", "1b", 0, 0, 0.5], ["Be", "2d", "1/3", "2/3", 0.2546], ["H", "2d", "1/3", "2/3", 0.4815], ["H", "6g", 0.0692, 0.3293, 0.2077]], "relaxed_in": "r²SCAN", "starting_structure": "a calculated one from the Alexandria database"}, "values": {"refractive_index_at_long_wavelengths": 1.98, "electronic_permittivity": 3.91, "refractive_index_at_589_nm": 2.05, "refractive_index_at_589_nm_by_polarisation": {"across c": 2.06, "along c": 2.02}, "birefringence_at_long_wavelengths": 0.023, "birefringence_at_589_nm": 0.041, "abbe_number": 18, "onset_of_direct_absorption_at_1_per_μm_eV": 4.06, "onset_above_band_gap_eV": 0.11, "onset_of_direct_absorption_at_10_per_μm_eV": 4.31, "direct_absorption_at_589_nm_per_μm": 0, "efficiency_of_an_ideal_solar_cell_0.5_μm_thick_by_direct_absorption_percent": 0.0}, "ground_state": {"method": "r²SCAN", "program": "our DFT code", "energy_above_hull_meV_per_atom": 10, "magnetic_order_without_4f_moments": "none"}, "notes_on_the_results": {"notes": ["Every transition is moved up by 0.65 eV, which makes the least direct gap 4.06 eV, as in HSE06. The band gap in HSE06 is 3.95 eV, and without phonons nothing is absorbed between the two.", "The transition across r²SCAN's least direct gap, at A, is allowed: its Kane energy 2|p|²/m is 1.38 eV, as a mean over polarisations (1.7 across c and 0.77 along c). Several states lie at each end, and the Kane energy is summed over those at one end.", "The polarisations' onsets lie close together: their spread, from where one reaches 1 per μm to where all do, is 0.01 eV.", "Up to 11 eV, the mean ε₂, smoothed by 0.1 eV, has peaks of 3.3 at 4.6 eV, 5.0 at 6.0 eV and 5.3 at 7.3 eV."]}, "run_times": {"this_property": ["Our DFT code, HSE06 single point with band energies (12 atoms, 48 k-points, bands at 3 k-points): 19 s on 16 vCPUs (Intel Xeon).", "Our DFT code, r²SCAN single point with independent-particle optics (12 atoms, 192 k-points, 47 bands, k·p interpolation between the k-points): 14 s on 4 vCPUs (Intel Xeon).", "Our DFT code, r²SCAN single point with independent-particle optics (12 atoms, 192 k-points, 1 k-point for the optics, 23 empty bands): 5 s on 4 vCPUs (Intel Xeon).", "Together these used 6.3 vCPU-minutes."]}}